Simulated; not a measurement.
{"formula": "Sc7Cl12", "space_group": "R3", "property": "surface energy and band edges", "of": {"face": "(4 -1 -3 2)", "terminations": ["ScCl4 (out of Sc5Cl12), with Sc at 0.27 Å, Sc5Cl8 (out of Sc5Cl12) at 2.57 Å and Sc at 2.83 Å beneath it as cut", "4 Cl (out of Sc5Cl12), with Sc at 0.25 Å, Sc4Cl8 (out of Sc5Cl12) at 2.55 Å and Sc at 2.81 Å beneath it as cut"]}, "method": {"name": "r²SCAN on a slab", "program": "dft"}, "notes": ["The cut isn't flat, but goes round some atoms.", "The cut breaks 8.2 Sc–Cl (2.60 to 2.77 Å) bonds per nm², for the two new faces together.", "The slab's two sides differ, so its energy and stress are their means, and any pair of numbers is in the order of the terminations.", "The slab is bare and stoichiometric. A learned potential (PET-OMat) chose its cut.", "The remaining notes are on the crystal's structure and ground state.", "r²SCAN can choose the wrong magnetic order, or give one to a crystal that really has none."], "caution": "Some of these results are doubtful; see the notes after them.", "values": {"mean_surface_energy_J_per_m2": null, "ionisation_energy_eV": null, "electron_affinity_eV": null}, "structure": {"cell": {"a": 13.04, "c": 8.891}, "sites": [["Sc", "3a", 0, 0, 0], ["Sc", "9b", 0.0429, 0.8837, 0.3288], ["Sc", "9b", 0.1636, 0.0444, 0.6254], ["Cl", "9b", 0.0234, 0.439, 0.139], ["Cl", "9b", 0.0482, 0.875, 0.8163], ["Cl", "9b", 0.1032, 0.7466, 0.1521], ["Cl", "9b", 0.1861, 0.0519, 0.1449]], "relaxed_in": "r²SCAN", "starting_structure": "a calculated one from the Materials Project", "slab": {"atoms": 228, "thickness_A": 15.4, "surface_cell": {"a": 16.18, "b": 22.05, "gamma": 107.2}}}, "ground_state": {"method": "r²SCAN", "program": "dft", "energy_above_hull_meV_per_atom": 22, "magnetic_order": "antiferromagnetic"}, "notes_on_the_results": {"notes": ["As cut, the slab has an electric field inside, from a polar cut or from charge that passes between its sides, and it wasn't relaxed. Another termination of this face needn't have one. Such a field tilts a slab's levels, and makes its energy depend on its thickness. So its figures are unreliable, and none is given as a value.", "The remaining notes are on the crystal's structure and ground state.", "The crystal's relaxation began in space group R-3 with 19 atoms in the primitive cell, and didn't keep that symmetry.", "Without a U, the gap in r²SCAN of a compound with moments on an open d shell can be several times too narrow."], "on_the_method": {"known_error": "None applies, since it gives no value."}}, "run_times": {"this_property": ["The learned potential PET-OMat, first guess at the structure, which DFT may not use (38 atoms): 10 s on 4 vCPUs (Intel Xeon).", "The learned potential PET-OMat, screening and relaxations of candidate slabs, 6 runs: from 10 s (at most 96 atoms) to 6.0 min (at most 200 atoms, 9 faces) on 16 vCPUs, summing to 14 min.", "r²SCAN single point, 10 runs (spin-polarised): from 40 s (76 atoms, 6 k-points, cell with vacuum) to 19 min (38 atoms, 312 k-points) on 16 vCPUs, summing to 43 min.", "r²SCAN single point, 7 runs (spin-polarised, cell with vacuum): from 10 min (190 atoms, 6 k-points) to 39 min (228 atoms, 12 k-points) on 32 vCPUs (Intel Xeon), summing to 2.6 h.", "r²SCAN relaxation in a fixed cell, 4 runs (spin-polarised, cell with vacuum): from 2.2 min (114 atoms, 4 k-points, 5 steps) to 12 min (152 atoms, 2 k-points, 8 steps) on 16 vCPUs, summing to 23 min.", "r²SCAN relaxation in a fixed cell, 3 runs (spin-polarised, cell with vacuum): from 13 min (190 atoms, 4 k-points, 5 steps) to 43 min (152 atoms, 6 k-points, 10 steps) on 32 vCPUs (Intel Xeon), summing to 87 min.", "r²SCAN single point with band energies, 2 runs (spin-polarised): 21 s (38 atoms, 3×3×3 k-mesh, bands at 1 k-point) and 13 min (114 atoms, 6 k-points, bands at 14 k-points, cell with vacuum) on 16 vCPUs (Intel Xeon).", "r²SCAN single point with band energies, 2 runs (spin-polarised, cell with vacuum): 20 min (190 atoms, 6 k-points, bands at 14 k-points) and 54 min (228 atoms, 12 k-points, bands at 10 k-points) on 32 vCPUs (Intel Xeon).", "HSE06 single point (38 atoms, 2×2×2 k-mesh, spin-polarised): 27 s on 32 vCPUs (AMD EPYC).", "HSE06 single point, 2 runs (spin-polarised, cell with vacuum): 17 min (114 atoms, 2 k-points) and 19 min (76 atoms, 4 k-points) on 16 vCPUs (Intel Xeon).", "Together these used 203 vCPU-hours.", "These runs were for 4 cuts of its faces together."]}}